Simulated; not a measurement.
{"formula": "NpBr4", "space_group": "C2/m", "property": "electric field gradients and quadrupole couplings", "method": {"name": "r²SCAN+rVV10", "program": "dft", "known_error": "In our tests on 74 crystals, none a known magnet or with a U, 83 quadrupole couplings lay typically 10% from the measured ones, but small ones can be far off, and in four salts with nearly degenerate d orbitals Fe's Mössbauer splittings were mostly 1.6 to 3 times too large."}, "notes": ["The gradients are for atoms at rest. Vzz is the tensor's principal value of largest size. A coupling is the size of eQVzz/h, for the isotope's tabulated quadrupole moment Q (Stone, IAEA, INDC(NDS)-0833, 2021). A site's number counts its element's sites in the structure's order.", "Spin–orbit coupling is left out, which can move the gradients at and beside Np. In our tests it moved some heavy elements' by next to nothing, and Bi's in Bi₂Se₃ by over half.", "The gradients are those of the magnetic state, whose order, uneven filling of the orbitals or slight distortion can give a site a gradient or an asymmetry that the structure's symmetry forbids. Where it makes a site's atoms differ, the largest is given. An NQR line leaves out the hyperfine field of that order, which would split it.", "The remaining notes are on the crystal's structure and ground state.", "A partly filled 5f shell has several states in r²SCAN, and a calculation can end in one that is up to 0.1 eV per atom above the lowest, with another gap and another ranking of the magnetic orders.", "The ground state's moments on neptunium are the spins alone, without the orbital moments that spin–orbit coupling brings. The real moments on neptunium, and their order, may be quite different, or they may vanish.", "r²SCAN puts the filled 5f levels of neptunium too high and the empty ones too low, so the real gap may be much wider than r²SCAN's, as it was by 1.5 to 2 eV in our tests of three dioxides.", "With spin–orbit coupling a gap in r²SCAN+rVV10 is usually too narrow, so it needn't be nearer the real one than the gap without.", "r²SCAN+rVV10 can choose the wrong magnetic order, or give one to a crystal that really has none."], "caution": "Some of these results are doubtful; see the notes after them.", "values": {"sites": {"Np": {"Vzz_1e21_V_per_m2": null}, "Br1": {"Vzz_1e21_V_per_m2": -10.9, "asymmetry": 0.68, "Vzz_axis": "along b", "isotope": "79Br", "quadrupole_coupling_size_MHz": 81.2, "highest_NQR_line_MHz": 43.7}, "Br2": {"Vzz_1e21_V_per_m2": 9.29, "asymmetry": 0.24, "Vzz_axis": "towards a neighbouring Np", "isotope": "79Br", "quadrupole_coupling_size_MHz": 69.3, "highest_NQR_line_MHz": 35.0}, "Br3": {"Vzz_1e21_V_per_m2": 12.0, "asymmetry": 0.93, "Vzz_axis": "at 35° to its shortest bond (to Np)", "isotope": "79Br", "quadrupole_coupling_size_MHz": 89.7, "highest_NQR_line_MHz": 50.9}}}, "structure": {"cell": {"a": 11.186, "b": 8.754, "c": 6.936, "beta": 98.47}, "sites": [["Np", "4i", 0.1955, 0, 0.4464], ["Br", "4i", 0.0603, 0, 0.7574], ["Br", "4i", 0.3346, 0, 0.1696], ["Br", "8j", 0.1389, 0.3063, 0.3108]], "relaxed_in": "r²SCAN+rVV10", "starting_structure": "a calculated one, made by putting other elements into a structure from the Materials Project or the Crystallography Open Database and relaxing it with the learned potential PET-OMat"}, "ground_state": {"method": "r²SCAN+rVV10", "program": "dft", "energy_above_hull_meV_per_atom": 10, "magnetic_order": "ferromagnetic", "kind_of_order_is_decided_in_this_method": false}, "notes_on_the_results": {"notes": ["In 10²¹ V/m², Vzz comes out as −12.5 (asymmetry 0.19) at Np. That isn't given as a value, since the f shell may be partly filled, and this calculation can't be relied on for which of its orbitals are filled.", "By Löwdin's projections, Br1's p orbital along the axis of Vzz holds 1.82 electrons, and the two across it 1.71 each on average; Br2's p orbital along the axis of Vzz holds 1.65 electrons, and the two across it 1.78 each on average; Br3's p orbital along the axis of Vzz holds 1.65 electrons, and the two across it 1.79 each on average. These counts move charge from anions to cations, so they compare only between sites with like neighbours, and to about 0.03 electron. In our tests an imbalance of under 0.2 electron followed the gradient poorly.", "Where the asymmetry is near 1, Vzz's sign and axis say little.", "The remaining notes are on the crystal's structure and ground state.", "The crystal lies 10 meV per atom above another structure of this formula, one built by analogy with a form of ThBr₄, in space group I4_1/a.", "The magnetic order is undecided, since the lowest states are too close to rank with confidence.", "The magnetic order is in doubt, since the runs that ranked the orders may have filled the orbitals differently."]}, "run_times": {"this_property": ["r²SCAN+rVV10 single point with electric field gradients (10 atoms, 135 k-points, spin-polarised): 48 s on 16 vCPUs (AMD EPYC).", "r²SCAN+rVV10 single point (10 atoms, 135 k-points, spin-polarised): 90 s on 16 vCPUs (Intel Xeon).", "Together these used 37 vCPU-minutes."]}}